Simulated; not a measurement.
{"formula": "AcPdAs", "space_group": "P6_3/mmc", "property": "band gap", "method": {"name": "HSE06, without phonons or spin–orbit coupling, but for the values that name the coupling", "program": "dft", "known_error": "In our tests HSE06 closed several narrow gaps, of up to 0.3 eV, and an optical one of 0.75 eV. A zero can also be false where the real crystal has a lower symmetry."}, "values": {"band_gap_eV": 0.0, "band_gap_with_spin_orbit_eV": 0.0}, "structure": {"cell": {"a": 4.485, "c": 8.336}, "sites": [["Ac", "2a", 0, 0, 0], ["Pd", "2c", "1/3", "2/3", 0.25], ["As", "2d", "1/3", "2/3", 0.75]], "relaxed_in": "r²SCAN", "starting_structure": "a calculated one from the Alexandria database"}, "ground_state": {"method": "r²SCAN", "program": "dft", "energy_above_hull_meV_per_atom": 0, "band_gap_eV": 0.0, "band_gap_with_spin_orbit_eV": 0.0, "magnetic_order": "none"}, "notes_on_the_results": {"notes": ["The valence and conduction bands overlap, by at least 0.24 eV.", "When HSE06 is made self-consistent with spin–orbit coupling, any gap is still under 0.05 eV."]}, "run_times": {"this_property": ["HSE06 single point with band energies (6 atoms, 144 k-points, bands at 2 k-points): 41 s on 16 vCPUs (Intel Xeon).", "HSE06+SOC single point (6 atoms, 144 k-points): 1.7 h on 32 vCPUs (Intel Xeon).", "Together these used 55 vCPU-hours."]}}